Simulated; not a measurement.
{"formula": "Mg6Rh2Au", "space_group": "P-3m1", "property": "orbital make-up of the electronic states", "method": {"name": "r²SCAN, with Löwdin's projections of the states", "program": "our DFT code", "known_error": "In our tests on 61 crystals, our DFT code and VASP agreed within 0.05 eV on a centre and 1 point on a share nine times in ten, but another choice of orbitals often changes a share by 10 to 60% of itself, and typically moves a centre by 0.1 eV, or by 0.3 for an early metal's d and 0.7 for a metal's p."}, "notes": ["Our DFT code projects the states on free atoms' orbitals, made orthogonal by Löwdin's method, and our own script averages over energy, so counts and shares are approximate.", "A shell's centre is the mean energy of the middle 80% of its filled states, over all its element's atoms, and its marks are the means around their 10% and 90% points. Its count includes its share of the bonds, so a formally empty shell has one too.", "Energies are from the Fermi level, and states are counted down to −12 eV. A shell may have gaps between its marks, so its centre is a mean and needn't be a level. Weight in a distant band can pull a mark far out, and the centre too.", "Densities of states are of both spins, and are converged to about 5%, except beside narrow peaks and in dips. Those at the Fermi level are averaged over about 0.1 eV, so beside a steep edge they take in its tail.", "These states are calculated without spin–orbit coupling, which would split Au 5d."], "caution": "Some of these results are doubtful; see the notes after them.", "values": {"filled_shells": {"Rh 4d": {"electrons_per_atom": 9.0, "centre_eV": -2.05, "lower_mark_eV": -3.2, "upper_mark_eV": -1.2}, "Au 5d": {"electrons_per_atom": 9.8, "centre_eV": -5.43, "lower_mark_eV": -5.8, "upper_mark_eV": -4.4}}, "states_at_the_fermi_level_per_eV_per_atom": 0.45, "mean_states_per_eV_per_atom_in_ranges_from_the_fermi_level": {"−1.5 to 0 eV": 0.4, "−0.3 to 0 eV": 0.39, "0 to 0.3 eV": 0.4, "0 to 1.5 eV": 0.32}, "shares_at_the_fermi_level_percent": {"Rh 4d": 34, "Au 5d": 2, "the rest": 64}, "states_at_the_fermi_level_per_eV_per_atom_of_its_element": {"Rh 4d": 0.69, "Au 5d": 0.068}}, "structure": {"cell": {"a": 4.562, "c": 8.534}, "sites": [["Mg", "2c", 0, 0, 0.3063], ["Mg", "2d", "1/3", "2/3", 0.0971], ["Mg", "2d", "1/3", "2/3", 0.4395], ["Rh", "2d", "1/3", "2/3", 0.7601], ["Au", "1a", 0, 0, 0]], "relaxed_in": "r²SCAN", "starting_structure": "a calculated one from the Alexandria database"}, "ground_state": {"method": "r²SCAN", "program": "our DFT code", "energy_above_hull_meV_per_atom": 65, "magnetic_order": "none"}, "notes_on_the_results": {"notes": ["Within 1.5 eV of the Fermi level the density of states, per eV and atom and averaged over about 0.1 eV, is highest (1.31) at the lower end of that range. Within 1.5 eV of the Fermi level it is lowest (0.24) at +1.20 eV.", "The rest of the states lies in shells that aren't named, such as most elements' outer s, or in no orbital, as between the atoms. At the Fermi level it is so large that the named shells are a poor description. Most metals' empty p shells aren't projected on, so their neighbours' counts and shares take in part of that weight."]}, "run_times": {"this_property": ["Our DFT code, r²SCAN single point with density of states (9 atoms, 324 k-points, 2,312-point k-mesh for the density of states): 31 s on 16 vCPUs (Intel Xeon)."]}}